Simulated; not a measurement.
{"formula": "ZrOS", "space_group": "P2_13", "property": "point defect", "of": {"defect": "F on O's site"}, "method": {"name": "HSE06 supercell at one k-point, with the atoms held where r²SCAN left them after a search in PBEsol, and corrected for its size", "program": "VASP 6.6.1, with our DFT code for the band gap and the permittivities, and pydefect 0.10.1 for the correction", "known_error": "Twenty donors' levels were 0.13 eV from measured ones on average, but the eight deeper than 0.1 eV were 0.3 off and the worst 1.2."}, "notes": ["Charges from +1 to −1 were calculated, in a supercell of 48 atoms whose images lie 9.9 Å apart. There, at one mean-value k-point, away from Γ, VASP relaxed nine defect structures with PBEsol, and then, with r²SCAN, the best at each charge that the defect held. A relaxation stops, often at its first step in the second functional, once it is predicted to gain under 4 meV more in the first or 8 meV in the second, and that gain is counted. One that runs out of steps may have up to 50 meV left. The size correction (after Kumagai and Oba) uses a static permittivity of 16.9.", "Only the nearest neighbours are listed, so longer bonds may be left out.", "The remaining notes are on the crystal's structure and ground state.", "The gap in r²SCAN is typically 20 to 30% too narrow, by our tests."], "caution": "Some of these results are doubtful; see the notes after them.", "values": {"host_band_gap_eV": 3.54, "stable_charges": [1, 0], "further_charges_may_be_stable": true, "transition_levels": [{"charges": "+1/0", "above_valence_band_eV": 3.35, "below_conduction_band_eV": 0.19}]}, "structure": {"cell": {"a": 5.723}, "sites": [["Zr", "4a", 0.3213, 0.3213, 0.3213], ["O", "4a", 0.905, 0.905, 0.905], ["S", "4a", 0.5821, 0.5821, 0.5821]], "relaxed_in": "r²SCAN", "starting_structure": "a measured one from the Crystallography Open Database"}, "ground_state": {"method": "r²SCAN", "program": "our DFT code", "energy_above_hull_meV_per_atom": 0, "magnetic_order": "none"}, "notes_on_the_results": {"notes": ["VASP then ran HSE06 on two of the defect's structures and on the perfect cell, with the atoms held. Those are the states that were stable in r²SCAN or might become so, and the hybrid hasn't tested any other charge. The valence-band top is the perfect cell's highest level, moved by r²SCAN's step from its k-point to the true top, and the gap of 3.5 eV is HSE06's by our DFT code.", "As the Fermi level rises through the gap, the defect's charge goes from +1 to 0. (+1/0) lies 3.35 eV above the valence-band top and 0.19 eV below the conduction-band bottom. No negative state was found to be stable in the gap (but no starting structure put a second electron into the first one's distortion).", "Counting from the valence-band top, the study from r²SCAN's energies, in the same gap, has (+1/0) at 3.26 eV. That study's energy at a charge of 0 isn't plain r²SCAN's, whose self-interaction tends to spread a carrier. The trapped electron's energy is taken from its orbital, as calculated in the same structure without that carrier.", "At a charge of +1, it has 3 Zr at 2.24 Å, where O had 3 Zr at 2.09 Å. At a charge of 0, with one unpaired electron and 69% of the atoms' spin on one Zr, it has 3 Zr at 2.18 to 2.37 Å, where O had 3 Zr at 2.09 Å.", "At a charge of −1 the extra electrons spread widely from each of the search's usual starting structures that settled in PBEsol, whose conduction band lies too low. So three distorted starting structures were relaxed again at a k-point where that band lies 0.38 eV higher. None gave a settled structure with those electrons localised in the gap. A DX centre isn't ruled out.", "HSE06 often makes so wide a gap too narrow, by a few tenths of an eV or, in the widest, by over 2 eV, so levels may lie further from one edge or both than is given, and one just inside the true gap may be missed.", "The remaining notes are on the crystal's structure and ground state.", "An estimate puts this formula's other structure higher. It rests on a stored DFT result in our DFT code's r²SCAN+rVV10, shifted by a fit to the scale of our DFT code's r²SCAN. Only the shift depends on a structure that a learned potential relaxed."]}, "run_times": {"this_property": ["Our DFT code, r²SCAN single point (12 atoms, 54 k-points): 7 s on 4 vCPUs (AMD EPYC).", "Our DFT code, HSE06 single point with band energies (12 atoms, 54 k-points, bands at 3 k-points): 35 s on 16 vCPUs (AMD EPYC).", "Our DFT code, r²SCAN single point with band energies (12 atoms, 5×5×5 k-mesh, bands at 4 k-points): 8 s on 4 vCPUs (AMD EPYC).", "Our DFT code, r²SCAN DFPT Γ-point phonons, permittivity and Born charges with their ground state (12 atoms, 54 k-points, further k-points of its own for the field's response): 15 s on 16 vCPUs (AMD EPYC).", "pydefect, finite-size charge corrections, 12 runs: 2 s each on 4 vCPUs (Intel Xeon), summing to 24 s.", "Its runs, timed or not, include those on the perfect crystal, and the semilocal search for the defect's structures."]}}